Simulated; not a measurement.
{"formula": "Ba2NdSbO6", "space_group": "Fm-3m", "property": "band gap", "method": {"name": "HSE06, without phonons or spin–orbit coupling, but for the values that name the coupling", "program": "our DFT code"}, "notes": ["Real 4f levels can lie within the gap, and absorb light below it.", "The remaining notes are on the crystal's structure and ground state.", "Nd is calculated as trivalent, with its 4f electrons held in the core, so their moment and levels are left out. Its PAW file is pslibrary's, regenerated with an added f projector that was set by agreement with VASP.", "The ground state's values with spin–orbit coupling are our DFT code's without it, plus the changes that VASP finds in r²SCAN, since our DFT code can't add it with our PAW files that hold 4f electrons in the core."], "caution": "Some of these results are doubtful; see the notes after them.", "structure": {"cell": {"a": 8.6}, "sites": [["Ba", "8c", 0.25, 0.25, 0.25], ["Nd", "4a", 0, 0, 0], ["Sb", "4b", 0.5, 0.5, 0.5], ["O", "24e", 0.2688, 0, 0]], "relaxed_in": "r²SCAN", "starting_structure": "a calculated one from the Materials Project"}, "values": {"band_gap_eV": 5.71, "gap_type": "direct", "valence_top_at": "Γ", "conduction_bottom_at": "Γ", "least_direct_gap_eV": 5.71, "band_gap_with_spin_orbit_eV": 5.71, "least_direct_gap_with_spin_orbit_eV": 5.71}, "ground_state": {"method": "r²SCAN", "program": "our DFT code", "energy_above_hull_meV_per_atom": 5, "band_gap_eV": 4.81, "band_gap_with_spin_orbit_eV": 4.8, "magnetic_order_without_4f_moments": "none"}, "notes_on_the_results": {"notes": ["Spin–orbit coupling doesn't change the gap in VASP's r²SCAN on this structure, and so is taken not to change HSE06's. That is only an estimate. The least direct gap with it is estimated in the same way. The coupling can't be added in our DFT code, since our PAW files with 4f electrons in the core are only scalar-relativistic.", "The remaining notes are on the crystal's structure and ground state.", "The crystal lies 5 meV per atom above another structure of this formula, one from the Materials Project in space group R-3."], "on_the_method": {"known_error": "In our tests on crystals other than halides to which it gave 4 to 6 eV, HSE06 missed 14 measured band gaps by 0.4 eV on average, nearly always too narrow, and 28 edges of absorption by as much, either way."}}, "run_times": {"this_property": ["Our DFT code, HSE06 single point with band energies (10 atoms, 3×3×3 k-mesh, bands at 4 k-points): 31 s on 16 vCPUs (AMD EPYC)."]}}